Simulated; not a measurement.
{"formula": "Hg2SeS", "space_group": "I-42d", "property": "electronic permittivity and Born charges", "method": {"name": "HSE06 perturbation theory, with the ions held, on the structure from r²SCAN+rVV10", "program": "dft", "known_error": "In our tests of HSE06 on 19 crystals without moments, the electronic permittivity was typically 2% from the measured one, and at worst 35% too low."}, "notes": ["HSE06, or a U, can also open a gap in a crystal that is really a metal, and an insulator's response then doesn't apply to it."], "caution": "The crystal's structure or ground state is in some doubt; see the notes after the results.", "structure": {"cell": {"a": 6.021, "c": 12.019}, "sites": [["Hg", "8d", 0.2647, 0.25, 0.125], ["Se", "4a", 0, 0, 0], ["S", "4b", 0, 0, 0.5]], "relaxed_in": "r²SCAN+rVV10", "starting_structure": "a calculated one from the Alexandria database"}, "values": {"electronic_permittivity": null, "refractive_index": null, "principal_refractive_indices": null, "birefringence": null, "reflectance_below_the_gap": null, "electronic_polarisability_Å3_per_formula_unit": null, "electronic_permittivity_tensor": null, "born_charges_e": null}, "ground_state": {"method": "r²SCAN+rVV10", "program": "dft", "energy_above_hull_meV_per_atom": 35, "magnetic_order": "none"}, "notes_on_the_results": {"notes": ["No permittivity is given. The response's own run in HSE06 ended with no gap, or almost none. It had only one start, so its state needn't be the lowest.", "The crystal has no gap in r²SCAN+rVV10, and a separate run found one of 0.07 eV in HSE06. Band gap in HSE06, with spin–orbit coupling: none, or under 0.05 eV, against 0.07 eV without it.", "The remaining notes are on the crystal's structure and ground state.", "The ground state's bands, in r²SCAN+rVV10, touch or overlap only slightly, and that functional can close a real gap."]}, "run_times": {"this_property": ["HSE06 single point (8 atoms, 36 k-points): 38 s on 16 vCPUs (AMD EPYC)."]}}